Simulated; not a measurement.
{"material": "AgTaO₃/SrTiO₃ on SrTiO₃(001)", "family": "junctions of perovskite oxides", "design": {"substrate": "SrTiO3", "face": "001", "first": "AgTaO3", "second": "SrTiO3"}, "junction": "AgTaO₃/SrTiO₃ on SrTiO₃(001)", "structure": "perovskite", "substrate": "SrTiO₃", "face": "(001)", "method": {"program": "dft", "version": "0.2.0 for most permittivities and relaxations of superlattices", "settings": "PAW at 520 eV. Each layer is relaxed in r²SCAN as a strained bulk crystal. Its band edges are those of a dielectric-dependent hybrid, which is PBE0 with its share of exact exchange set once to the inverse of the layer's electronic permittivity in r²SCAN. r²SCAN adds the shifts from a finer k-mesh and from spin–orbit coupling. The potentials at the atoms of an r²SCAN superlattice line up the two layers, whose middles are held while the interfaces relax, and the barriers are the mean of its two interfaces'."}, "check_against_measurements": {"summary": "The barrier for holes was compared with five measured junctions (Schafranek et al., 2011; Treske et al., 2015; Baniecki et al., 2017; Kim et al., 2019; Hoffmann et al., 2026), which are too few for a verdict. Two of the five are photoemission values that their authors think 0.3 and 0.4 eV too small, and two more junctions were left out since laboratories disagree. Its mean error was 0.58 eV in a value, more than the measured values' mean size of 0.34 eV, and 0.43 eV in a change between two junctions, which beats predicting no change (0.73 eV) only through one of the five. Two barriers calculated as 1.1 eV were measured as 0.16 and 0.30 eV, and one calculated as −0.54 eV as 0.15 eV. HSE06, which hadn't been chosen beforehand, did better on the same five, with 0.37 eV in a value and 0.16 eV in a change. The barrier for electrons did worse than predicting no change, with a mean error of 1.2 eV on six junctions, whose values were derived from valence offsets and gaps, or from tunnelling fits that their authors call underestimates (Kim et al., 2017 and 2019; Cho et al., 2021). Alloys and the gaps are unchecked.", "properties": {"barrier for holes": {"bar": "missed, with too few cases, an error in a change of 0.43 eV, against a bar of 0.35 and 0.73 for predicting no change, and an error in a value of 0.58 eV, against a bar of 0.17", "least_change_taken_as_resolved": "0.75 eV"}}, "failed": {"barrier for electrons": "an error in a change of 0.83 eV, against a bar of 0.13 and 0.27 for predicting no change"}}, "warnings": "An alloy is one small ordered cell, the interfaces are undoped, and the atoms don't vibrate. Whether a layer could be grown, or would relax its strain, separate or take another structure, is untested. Each bulk layer keeps a centre of inversion, so a ferroelectric is calculated unpolarised. The superlattice's free planes can polarise. In five junctions with a titanate, barring their moves in the plane changed the r²SCAN line-up by up to 0.05 eV. Relaxed in the DFT code's r²SCAN, eleven alloys' lattice constants lay from 0.1% below to 0.8% above the interpolated ones, so an alloy's strains can be out by that much. Two B cations in equal amounts are in rock-salt order, whose gap may be far from a random alloy's. The layers share an AO plane at one interface and a BO₂ plane at the other, and the barriers are the mean of the two. Those planes leave no charge even where the cations' valences differ, so any electron gas is left out.", "definitions": "The barrier for electrons is the second layer's conduction edge less the first's, and that for holes is the first's valence edge less the second's. Of the four methods, the last is the result, and the only one that the check against measurements speaks of. The substrate only sets the lattice in the plane. Strain is positive under tension, against a lattice that in an alloy is interpolated linearly between calculated ones.", "barriers_from_the_first_layer_into_the_second_eV": {"r²SCAN": {"electrons": -0.236, "holes": 0.238}, "HSE06": {"electrons": -0.135, "holes": 0.112}, "dielectric-dependent hybrid": {"electrons": -0.161, "holes": 0.208}, "that hybrid with spin–orbit coupling": {"electrons": -0.153, "holes": 0.315}}, "calculated_alignment": "staggered (type II)", "layers": [{"material": "AgTaO₃", "is_an_ordered_model_of_an_alloy": false, "strains_along_the_cell_vectors_in_the_plane_percent": [-0.54, -0.54], "principal_strains_in_the_plane_percent": [-0.54, -0.54], "strain_along_the_growth_percent": 0.44, "mean_bonds_A": {"Ta–O": 1.987}, "mean_B_O_B_angles_degrees": {"in the plane": 159.7, "across the plane": 163.9}, "electronic_permittivity_r2scan": 5.94, "share_of_exact_exchange": 0.168, "orbitals_of_the_edges_r2scan": {"valence": {"O 2p": 0.431, "Ag 4d": 0.563}, "conduction": {"Ta 5d": 1.0}}, "gap_eV": {"r²SCAN": 2.304, "HSE06": 3.408, "dielectric-dependent hybrid": 3.41, "that hybrid with spin–orbit coupling": 3.285}, "structure_before_relaxing_A": {"symbols": ["O", "O", "O", "O", "O", "O", "O", "O", "O", "O", "O", "O", "Ta", "Ta", "Ta", "Ta", "Ag", "Ag", "Ag", "Ag"], "cell": [[5.524, 0.0, 0.0], [0.0, 5.524, 0.0], [0.0, 0.0, 7.879565]], "positions": [[1.2429, 1.5191, -0.197003], [4.0049, 1.2429, 0.197003], [1.5191, 4.2811, -0.197003], [4.2811, 4.0049, 0.197003], [0.276181, 0.0, 1.969891], [2.485819, 2.762, 1.969891], [1.5191, 1.2429, 4.136785], [4.2811, 1.5191, 3.74278], [1.2429, 4.0049, 4.136785], [4.0049, 4.2811, 3.74278], [-0.276181, 0.0, 5.909673], [3.038181, 2.762, 5.909673], [0.0, 0.0, 0.0], [2.762, 2.762, 0.0], [0.0, 0.0, 3.939782], [2.762, 2.762, 3.939782], [2.762, 0.0, 1.969891], [0.0, 2.762, 1.969891], [2.762, 0.0, 5.909673], [0.0, 2.762, 5.909673]]}, "structure_after_relaxing_A": {"symbols": ["O", "O", "O", "O", "O", "O", "O", "O", "O", "O", "O", "O", "Ta", "Ta", "Ta", "Ta", "Ag", "Ag", "Ag", "Ag"], "cell": [[5.524, 0.0, 0.0], [0.0, 5.524, 0.0], [0.0, 0.136939, 7.888269]], "positions": [[1.178247, 1.719462, 7.688302], [3.940247, 1.179477, 0.199967], [1.583753, 4.481462, 7.688302], [4.345753, 3.941477, 0.199967], [0.27963, 0.034235, 1.972067], [2.48237, 2.796235, 1.972067], [1.583753, 1.247947, 4.144102], [4.345753, 1.650993, 3.744168], [1.178247, 4.009947, 4.144102], [3.940247, 4.412993, 3.744168], [5.24437, 0.102704, 5.916202], [3.04163, 2.864704, 5.916202], [0.0, 0.0, 0.0], [2.762, 2.762, 0.0], [0.0, 0.06847, 3.944135], [2.762, 2.83047, 3.944135], [2.748372, 0.034235, 1.972067], [0.013628, 2.796235, 1.972067], [2.775628, 0.102704, 5.916202], [-0.013628, 2.864704, 5.916202]]}}, {"material": "SrTiO₃", "is_an_ordered_model_of_an_alloy": false, "strains_along_the_cell_vectors_in_the_plane_percent": [0.0, 0.0], "principal_strains_in_the_plane_percent": [0.0, 0.0], "strain_along_the_growth_percent": -0.07, "mean_bonds_A": {"Ti–O": 1.955}, "mean_B_O_B_angles_degrees": {"in the plane": 174.8, "across the plane": 172.7}, "electronic_permittivity_r2scan": 5.65, "share_of_exact_exchange": 0.177, "orbitals_of_the_edges_r2scan": {"valence": {"O 2p": 0.995, "Ti 3d": 0.005}, "conduction": {"Ti 3d": 1.0}}, "gap_eV": {"r²SCAN": 2.306, "HSE06": 3.384, "dielectric-dependent hybrid": 3.457, "that hybrid with spin–orbit coupling": 3.447}, "structure_before_relaxing_A": {"symbols": ["O", "O", "O", "O", "O", "O", "O", "O", "O", "O", "O", "O", "Ti", "Ti", "Ti", "Ti", "Sr", "Sr", "Sr", "Sr"], "cell": [[5.524, 0.0, 0.0], [0.0, 5.524, 0.0], [0.0, 0.0, 7.812]], "positions": [[1.2429, 1.5191, -0.195303], [4.0049, 1.2429, 0.195303], [1.5191, 4.2811, -0.195303], [4.2811, 4.0049, 0.195303], [0.276196, 0.0, 1.953], [2.485804, 2.762, 1.953], [1.2429, 1.5191, 4.101303], [4.0049, 1.2429, 3.710697], [1.5191, 4.2811, 4.101303], [4.2811, 4.0049, 3.710697], [-0.276196, 0.0, 5.859], [3.038196, 2.762, 5.859], [0.0, 0.0, 0.0], [2.762, 2.762, 0.0], [0.0, 0.0, 3.906], [2.762, 2.762, 3.906], [2.762, 0.0, 1.953], [0.0, 2.762, 1.953], [2.762, 0.0, 5.859], [0.0, 2.762, 5.859]]}, "structure_after_relaxing_A": {"symbols": ["O", "O", "O", "O", "O", "O", "O", "O", "O", "O", "O", "O", "Ti", "Ti", "Ti", "Ti", "Sr", "Sr", "Sr", "Sr"], "cell": [[5.524, 0.0, 0.0], [0.0, 5.524, 0.0], [0.0, 0.0, 7.806598]], "positions": [[1.380011, 1.382032, 7.718395], [4.142011, 1.379968, 0.088204], [1.381989, 4.144032, 7.718395], [4.143989, 4.141968, 0.088204], [0.123908, 0.000296, 1.95165], [2.638092, 2.762296, 1.95165], [1.380011, 1.382032, 3.991503], [4.142011, 1.379968, 3.815095], [1.381989, 4.144032, 3.991503], [4.143989, 4.141968, 3.815095], [5.400092, -0.000296, 5.854949], [2.885908, 2.761704, 5.854949], [0.0, -0.0, -0.0], [2.762, 2.762, -0.0], [0.0, -0.0, 3.903299], [2.762, 2.762, 3.903299], [2.764419, -0.000317, 1.95165], [-0.002419, 2.761683, 1.95165], [2.759581, 0.000317, 5.854949], [0.002419, 2.762317, 5.854949]]}}], "superlattice": {"thicknesses_A": {"AgTaO₃": 21.7, "SrTiO₃": 25.4}, "atoms_held": [1, 3, 6, 8, 11, 14, 17, 20, 23, 26, 29, 31, 34, 36, 39, 42, 45, 48, 51, 53, 56, 59, 63, 66, 70, 73, 76, 79, 82, 85, 89, 92, 95, 98, 102, 105, 108, 111, 115, 118], "structure_before_relaxing_A": {"symbols": ["O", "O", "O", "O", "O", "O", "O", "O", "O", "O", "O", "O", "O", "O", "O", "O", "O", "O", "O", "O", "O", "O", "O", "O", "O", "O", "O", "O", "O", "O", "O", "O", "O", "Ta", "Ta", "Ta", "Ta", "Ta", "Ta", "Ta", "Ta", "Ta", "Ta", "Ta", "Ag", "Ag", "Ag", "Ag", "Ag", "Ag", "Ag", "Ag", "Ag", "Ag", "Ag", "O", "O", "O", "O", "O", "O", "O", "O", "O", "O", "O", "O", "O", "O", "O", "O", "O", "O", "O", "O", "O", "O", "O", "O", "O", "O", "O", "O", "O", "O", "O", "O", "O", "O", "O", "O", "O", "O", "O", "Ti", "Ti", "Ti", "Ti", "Ti", "Ti", "Ti", "Ti", "Ti", "Ti", "Ti", "Ti", "Ti", "Sr", "Sr", "Sr", "Sr", "Sr", "Sr", "Sr", "Sr", "Sr", "Sr", "Sr", "Sr", "Sr"], "cell": [[5.524, 0.0, 0.0], [0.0, 5.524, 0.0], [0.0, 0.376582, 47.064183]], "positions": [[1.178247, 1.959105, 46.864216], [1.178247, 1.719462, 7.688302], [1.178247, 1.856401, 15.576571], [3.940247, 1.316416, 8.088236], [3.940247, 1.453355, 15.976505], [1.583753, 4.721105, 46.864216], [1.583753, 4.481462, 7.688302], [1.583753, 4.618401, 15.576571], [4.345753, 4.078416, 8.088236], [4.345753, 4.215355, 15.976505], [0.27963, 0.034235, 1.972067], [0.27963, 0.171174, 9.860336], [0.27963, 0.308113, 17.748605], [2.48237, 2.796235, 1.972067], [2.48237, 2.933174, 9.860336], [2.48237, 3.070113, 17.748605], [1.583753, 1.247947, 4.144102], [1.583753, 1.384886, 12.032371], [1.583753, 1.521825, 19.92064], [4.345753, 1.650993, 3.744168], [4.345753, 1.787932, 11.632437], [4.345753, 1.924871, 19.520706], [1.178247, 4.009947, 4.144102], [1.178247, 4.146886, 12.032371], [1.178247, 4.283825, 19.92064], [3.940247, 4.412993, 3.744168], [3.940247, 4.549932, 11.632437], [3.940247, 4.686871, 19.520706], [5.24437, 0.102704, 5.916202], [5.24437, 0.239643, 13.804471], [3.04163, 2.864704, 5.916202], [3.04163, 3.001643, 13.804471], [3.04163, 3.138582, 21.69274], [0.0, -0.0, -0.0], [0.0, 0.136939, 7.888269], [0.0, 0.273878, 15.776538], [2.762, 2.898939, 7.888269], [2.762, 3.035878, 15.776538], [0.0, 0.06847, 3.944135], [0.0, 0.205409, 11.832404], [0.0, 0.342348, 19.720673], [2.762, 2.83047, 3.944135], [2.762, 2.967409, 11.832404], [2.762, 3.104348, 19.720673], [2.748372, 0.034235, 1.972067], [2.748372, 0.171174, 9.860336], [2.748372, 0.308113, 17.748605], [0.013628, 2.796235, 1.972067], [0.013628, 2.933174, 9.860336], [0.013628, 3.070113, 17.748605], [2.775628, 0.102704, 5.916202], [2.775628, 0.239643, 13.804471], [5.510372, 2.864704, 5.916202], [5.510372, 3.001643, 13.804471], [5.510372, 3.138582, 21.69274], [1.380011, 1.758614, 23.556186], [1.380011, 1.758614, 31.362784], [1.380011, 1.758614, 39.169382], [4.142011, 1.75655, 23.732593], [4.142011, 1.75655, 31.539191], [4.142011, 1.75655, 39.345789], [4.142011, 1.379968, 0.088204], [1.381989, 4.520614, 23.556186], [1.381989, 4.520614, 31.362784], [1.381989, 4.520614, 39.169382], [4.143989, 4.51855, 23.732593], [4.143989, 4.51855, 31.539191], [4.143989, 4.51855, 39.345789], [4.143989, 4.141968, 0.088204], [0.123908, 0.376878, 25.596039], [0.123908, 0.376878, 33.402637], [0.123908, 0.376878, 41.209235], [2.638092, 3.138878, 25.596039], [2.638092, 3.138878, 33.402637], [2.638092, 3.138878, 41.209235], [1.380011, 1.758614, 27.635892], [1.380011, 1.758614, 35.44249], [1.380011, 1.758614, 43.249088], [4.142011, 1.75655, 27.459484], [4.142011, 1.75655, 35.266082], [4.142011, 1.75655, 43.07268], [1.381989, 4.520614, 27.635892], [1.381989, 4.520614, 35.44249], [1.381989, 4.520614, 43.249088], [4.143989, 4.51855, 27.459484], [4.143989, 4.51855, 35.266082], [4.143989, 4.51855, 43.07268], [5.400092, 0.376286, 21.69274], [5.400092, 0.376286, 29.499338], [5.400092, 0.376286, 37.305936], [5.400092, 0.376286, 45.112534], [2.885908, 3.138286, 29.499338], [2.885908, 3.138286, 37.305936], [2.885908, 3.138286, 45.112534], [0.0, 0.376582, 23.644389], [0.0, 0.376582, 31.450987], [0.0, 0.376582, 39.257585], [2.762, 3.138582, 23.644389], [2.762, 3.138582, 31.450987], [2.762, 3.138582, 39.257585], [2.762, 2.762, -0.0], [0.0, 0.376582, 27.547688], [0.0, 0.376582, 35.354286], [0.0, 0.376582, 43.160884], [2.762, 3.138582, 27.547688], [2.762, 3.138582, 35.354286], [2.762, 3.138582, 43.160884], [2.764419, 0.376265, 25.596039], [2.764419, 0.376265, 33.402637], [2.764419, 0.376265, 41.209235], [5.521581, 3.138265, 25.596039], [5.521581, 3.138265, 33.402637], [5.521581, 3.138265, 41.209235], [2.759581, 0.376899, 21.69274], [2.759581, 0.376899, 29.499338], [2.759581, 0.376899, 37.305936], [2.759581, 0.376899, 45.112534], [0.002419, 3.138899, 29.499338], [0.002419, 3.138899, 37.305936], [0.002419, 3.138899, 45.112534]]}, "structure_after_relaxing_A": {"symbols": ["O", "O", "O", "O", "O", "O", "O", "O", "O", "O", "O", "O", "O", "O", "O", "O", "O", "O", "O", "O", "O", "O", "O", "O", "O", "O", "O", "O", "O", "O", "O", "O", "O", "Ta", "Ta", "Ta", "Ta", "Ta", "Ta", "Ta", "Ta", "Ta", "Ta", "Ta", "Ag", "Ag", "Ag", "Ag", "Ag", "Ag", "Ag", "Ag", "Ag", "Ag", "Ag", "O", "O", "O", "O", "O", "O", "O", "O", "O", "O", "O", "O", "O", "O", "O", "O", "O", "O", "O", "O", "O", "O", "O", "O", "O", "O", "O", "O", "O", "O", "O", "O", "O", "O", "O", "O", "O", "O", "O", "Ti", "Ti", "Ti", "Ti", "Ti", "Ti", "Ti", "Ti", "Ti", "Ti", "Ti", "Ti", "Ti", "Sr", "Sr", "Sr", "Sr", "Sr", "Sr", "Sr", "Sr", "Sr", "Sr", "Sr", "Sr", "Sr"], "cell": [[5.524, 0.0, 0.0], [0.0, 5.524, 0.0], [0.0, 0.376582, 47.064183]], "positions": [[1.286277, 1.844612, 46.836514], [1.178247, 1.719462, 7.688302], [1.173639, 1.868752, 15.603389], [3.940247, 1.316416, 8.088236], [3.937423, 1.455348, 15.986296], [1.487443, 4.59241, 46.833922], [1.583753, 4.481462, 7.688302], [1.588611, 4.627281, 15.555779], [4.345753, 4.078416, 8.088236], [4.355417, 4.213775, 15.954796], [0.292771, 0.002353, 1.996614], [0.27963, 0.171174, 9.860336], [0.264329, 0.26738, 17.745397], [2.486852, 2.780283, 1.96836], [2.48237, 2.933174, 9.860336], [2.496624, 3.150721, 17.742866], [1.592011, 1.242202, 4.143665], [1.583753, 1.384886, 12.032371], [1.634697, 1.513005, 19.853646], [4.358321, 1.657352, 3.732455], [4.345753, 1.787932, 11.632437], [4.378659, 1.97116, 19.518131], [1.170256, 4.004356, 4.148791], [1.178247, 4.146886, 12.032371], [1.202069, 4.31982, 19.984936], [3.935769, 4.424901, 3.733962], [3.940247, 4.549932, 11.632437], [3.898093, 4.771261, 19.632006], [5.231581, 0.099107, 5.921991], [5.24437, 0.239643, 13.804471], [3.043171, 2.860479, 5.914066], [3.04163, 3.001643, 13.804471], [2.993352, 3.09598, 21.668197], [0.007359, 0.04506, 0.069566], [0.0, 0.136939, 7.888269], [0.01661, 0.268929, 15.773132], [2.762, 2.898939, 7.888269], [2.777862, 3.034435, 15.777697], [0.011416, 0.107686, 3.977614], [0.0, 0.205409, 11.832404], [0.007622, 0.326992, 19.727942], [2.761929, 2.874068, 3.920441], [2.762, 2.967409, 11.832404], [2.778205, 3.083394, 19.724098], [2.78441, 0.085962, 1.922712], [2.748372, 0.171174, 9.860336], [2.753727, 0.302281, 17.728626], [3.7e-05, 2.818551, 1.911956], [0.013628, 2.933174, 9.860336], [0.031137, 3.080675, 17.752216], [2.768948, 0.112223, 5.915277], [2.775628, 0.239643, 13.804471], [5.502478, 2.867663, 5.913608], [5.510372, 3.001643, 13.804471], [5.533443, 3.085877, 21.876825], [1.388834, 1.763284, 23.592435], [1.380011, 1.758614, 31.362784], [1.408918, 1.713907, 39.159664], [4.098744, 1.729934, 23.826628], [4.142011, 1.75655, 31.539191], [4.173615, 1.771383, 39.349969], [4.001583, 1.228685, 0.095311], [1.390293, 4.549657, 23.556321], [1.381989, 4.520614, 31.362784], [1.349971, 4.47896, 39.161797], [4.126052, 4.546772, 23.773705], [4.143989, 4.51855, 31.539191], [4.115815, 4.53664, 39.351677], [4.270525, 3.976607, 0.090992], [0.146114, 0.368075, 25.60217], [0.123908, 0.376878, 33.402637], [0.144736, 0.366329, 41.208437], [2.621189, 3.173017, 25.604555], [2.638092, 3.138878, 33.402637], [2.620209, 3.123854, 41.202566], [1.360363, 1.795963, 27.641496], [1.380011, 1.758614, 35.44249], [1.376256, 1.747405, 43.265009], [4.122198, 1.743965, 27.4501], [4.142011, 1.75655, 35.266082], [4.146793, 1.745618, 43.041983], [1.414604, 4.559918, 27.663786], [1.381989, 4.520614, 35.44249], [1.384018, 4.513416, 43.262109], [4.177422, 4.503417, 27.466435], [4.143989, 4.51855, 35.266082], [4.145245, 4.510912, 43.037057], [5.349385, 0.468826, 21.669434], [5.396481, 0.386832, 29.501853], [5.400092, 0.376286, 37.305936], [5.343029, 0.352909, 45.113174], [2.894049, 3.137019, 29.501993], [2.885908, 3.138286, 37.305936], [2.941583, 3.1232, 45.103265], [-0.004887, 0.282931, 23.668221], [0.0, 0.376582, 31.450987], [0.003752, 0.421404, 39.244766], [2.767154, 3.036365, 23.672818], [2.762, 3.138582, 31.450987], [2.759925, 3.183706, 39.268762], [2.74535, 2.830222, 0.061538], [-0.003473, 0.313471, 27.554327], [0.0, 0.376582, 35.354286], [-0.001317, 0.441063, 43.131305], [2.754428, 3.079019, 27.554853], [2.762, 3.138582, 35.354286], [2.768466, 3.206168, 43.185829], [2.756502, 0.3145, 25.621676], [2.764419, 0.376265, 33.402637], [2.766099, 0.421585, 41.197683], [5.518979, 3.07565, 25.577364], [5.521581, 3.138265, 33.402637], [5.523877, 3.183027, 41.197076], [2.762868, 0.299849, 21.831976], [2.760267, 0.35928, 29.506917], [2.759581, 0.376899, 37.305936], [2.761845, 0.447786, 45.072222], [-0.001366, 3.119667, 29.499498], [0.002419, 3.138899, 37.305936], [-0.001346, 3.199223, 45.070352]]}}, "run_times": ["r²SCAN relaxation of a strained layer in the DFT code, 2 runs (20 atoms): 31 to 57 s each on 16 vCPUs (AMD EPYC, Intel Xeon).", "r²SCAN bands and permittivity of a strained layer in the DFT code (20 atoms): 121 s on 16 vCPUs (Intel Xeon).", "r²SCAN, HSE06, dielectric-dependent hybrid and spin–orbit levels of a strained layer in the DFT code, 2 runs (20 atoms): 78 to 81 s each on 16 vCPUs (AMD EPYC).", "r²SCAN relaxation of a strained layer in the DFT code, 2 runs (20 atoms): 23 to 38 s each on 16 vCPUs (AMD EPYC).", "r²SCAN bands and permittivity of a strained layer in the DFT code (20 atoms): 263 s on 16 vCPUs (AMD EPYC).", "r²SCAN relaxation of the superlattice (120 atoms): 648 s on 16 vCPUs (Intel Xeon)."]}